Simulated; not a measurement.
{"formula": "HgCdTe2", "space_group": "R3m", "property": "electric field gradients and quadrupole couplings", "method": {"name": "r²SCAN+rVV10", "program": "dft", "known_error": "These runs use's own PAW data, which differ from the ground state's."}, "notes": ["The gradients are for atoms at rest. Vzz is the tensor's principal value of largest size. A coupling is the size of eQVzz/h, for the isotope's tabulated quadrupole moment Q (Stone, IAEA, INDC(NDS)-0833, 2021). A site's number counts its element's sites in the structure's order.", "Spin–orbit coupling is left out, which can move the gradients at and beside Hg and Te. In our tests it moved some heavy elements' by next to nothing, and Bi's in Bi₂Se₃ by over half.", "We haven't compared a gradient at Hg with measurement, so the known error doesn't cover it.", "The remaining notes are on the crystal's structure and ground state.", "With spin–orbit coupling a gap in r²SCAN+rVV10 is usually too narrow, so it needn't be nearer the real one than the gap without."], "caution": "The crystal's structure or ground state is in some doubt; see the notes after the results.", "values": {"sites": {"Hg": {"Vzz_1e21_V_per_m2": -0.169, "asymmetry": 0.0, "Vzz_axis": "along c (towards a neighbouring Te)", "isotope": "201Hg", "quadrupole_coupling_size_MHz": 1.58, "highest_NQR_line_MHz": 0.789}, "Cd": {"Vzz_1e21_V_per_m2": 0.38, "asymmetry": 0.0}, "Te1": {"Vzz_1e21_V_per_m2": 7.36, "asymmetry": 0.0}, "Te2": {"Vzz_1e21_V_per_m2": -8.32, "asymmetry": 0.0}}}, "structure": {"cell": {"a": 4.615, "c": 22.559}, "sites": [["Hg", "3a", 0, 0, 0], ["Cd", "3a", 0, 0, 0.4996], ["Te", "3a", 0, 0, 0.1254], ["Te", "3a", 0, 0, 0.6249]], "relaxed_in": "r²SCAN+rVV10", "starting_structure": "a calculated one from the Materials Project"}, "ground_state": {"method": "r²SCAN+rVV10", "program": "dft", "energy_above_hull_meV_per_atom": 4, "magnetic_order": "none"}, "notes_on_the_results": {"notes": ["The remaining notes are on the crystal's structure and ground state.", "In r²SCAN+rVV10, a gap as narrow as this crystal's is often half the real one, or less."]}, "run_times": {"this_property": ["r²SCAN+rVV10 single point with electric field gradients (4 atoms, 256 k-points): 9 s on 4 vCPUs (Intel Xeon)."]}}